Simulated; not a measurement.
{"formula": "Cs2AgF5", "space_group": "P4/mmm", "property": "magnetic ground state among collinear orders", "method": {"name": "r²SCAN", "program": "dft", "known_error": "On oxides and halides that come out as metals without a U in our tests, it told rightly whether a magnet has a net moment or is an antiferromagnet in 25 of 44, and gave moments to 32 of 38 that have no magnetic order. Its competing phases and elements may have used any of our builds. Put on one zero, their energies agreed within 0.13 meV per atom in nine of ten, but about one magnetic run in fifty ended in another state."}, "notes": ["The moments are spins alone, and a site's is that within a sphere whose radius is about 0.4 of its atom's shortest bond.", "A label such as F1 counts that element's sites, in the structure's order.", "The polarisation is averaged over about 0.1 eV.", "Without a U, r²SCAN can turn an insulating oxide or halide with moments into a metal.", "r²SCAN can give a metal moments that are too large, or that the real one lacks, and can choose the wrong order."], "caution": "Some of these results are doubtful; see the notes after them.", "values": {"magnetic_order": "ferromagnetic", "kind_of_order_is_decided_in_this_method": true, "net_moment_μB_per_formula_unit": 0.88, "magnetisation_T": 0.057, "site_moments_μB": {"Ag": 0.43, "F1": 0.17, "F2": 0.07}, "spin_polarisation_at_fermi_level_percent": 87, "list_of_orders": [{"order": "parallel spins", "energy_meV_per_magnetic_atom": 0}, {"order": "spins opposed in none of the Ag–Ag pairs at 4.49 Å and half at 6.32 Å", "energy_meV_per_magnetic_atom": 4.8}, {"order": "spins opposed in none of the Ag–Ag pairs at 4.49 Å and 3/4 at 6.32 Å", "energy_meV_per_magnetic_atom": 8.3}, {"order": "spins opposed in none of the Ag–Ag pairs at 4.49 Å and all at 6.32 Å", "energy_meV_per_magnetic_atom": 13.2}, {"order": "spins opposed in all of the Ag–Ag pairs at 4.49 Å and none at 6.32 Å (0.2 μB on Ag)", "energy_meV_per_magnetic_atom": 50}]}, "structure": {"cell": {"a": 6.348, "c": 4.451}, "sites": [["Cs", "2e", 0, 0.5, 0.5], ["Ag", "1a", 0, 0, 0], ["F", "1b", 0, 0, 0.5], ["F", "4j", 0.2233, 0.2233, 0]], "relaxed_in": "r²SCAN", "starting_structure": "a calculated one, made by putting other elements into a structure from the Materials Project or the Crystallography Open Database and relaxing it with the learned potential PET-OMat"}, "ground_state": {"method": "r²SCAN", "program": "dft", "energy_above_hull_meV_per_atom": 14}, "notes_on_the_results": {"notes": ["By their coarse meshes of k-points, the list's energies can be several meV off.", "The crystal lies 14 meV per atom above another structure of this formula, one built by analogy with a form of Cs₂BiF₅, in space group Pna2_1.", "The pairs that F bridges at over 140° are Ag–F–Ag at 4.45 Å (180°).", "This is the lowest state found from 12 collinear starts. The list's distances and energies, per Ag, are from rougher runs with fewer k-points, on the structure relaxed from parallel spins. With the two compared states relaxed and with the full k-points, the best other state lies 4.4 meV per Ag higher. The list leaves out further states, from +55 up.", "It isn't a half-metal: the majority spin has a gap of 4.80 eV, but the Fermi level lies 0.11 eV below it."]}}